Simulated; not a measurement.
{"formula": "GdScS3", "space_group": "Pnma", "property": "each d shell's own U and V, and the gap and moments with them", "method": {"name": "linear response for U and V in r²SCAN, starting from the crystal as relaxed in r²SCAN", "program": "dft", "settings": {"element": "Sc"}, "run_in": "r²SCAN+U+V", "as_run": ["The DFT code calculated U and V by linear response in r²SCAN, from small finite shifts of the levels, in the ground state's magnetic order and with no atom moved, and repeated that until they were self-consistent."], "by_quantity": ["band gap, spin moment of Gd: r²SCAN with its own U and V"], "in_general": "U, the repulsion within a d shell, and V, that with the ligands' p shells, come from their occupations' response to shifted levels, self-consistently in r²SCAN, on the ground state's structure and magnetic order. A U belongs to its functional and orbitals, here the 2+ ions'. Gaps missed measured ones by 0.4 eV on average in chlorides, bromides and chalcogenides, and 1 in oxides. MnF₂'s is over 3 eV too narrow. The DFT code calculates the states, their responses and each U and V. Our own scripts take means, gaps and orbitals' shares from its outputs, and the middle of any V that it gives only as a range.", "caveats": ["The f shell of Gd gets no U, so a gap that ends in f states comes out too narrow.", "U and V are calculated, but the orbitals on which they act were chosen here partly for giving gaps nearer to some measured ones, perhaps including this crystal's."]}, "notes": ["The DFT code calculated U and V by linear response in r²SCAN, from small finite shifts of the levels, in the ground state's magnetic order and with no atom moved, and repeated that until they were self-consistent."], "values": {"mean_U_by_linear_response_in_r²SCAN_in_eV": 4.45, "mean_V_to_the_ligands_by_linear_response_in_r²SCAN_in_eV": 0.51, "band_gap_by_r²SCAN+U+V_in_eV": 2.44, "band_gap_by_r²SCAN+U_with_its_own_U_and_no_V_in_eV": 2.45, "largest_moment_of_an_atom_by_r²SCAN+U+V_in_μB": 6.97}, "structure": {"cell": {"a": 7.055, "b": 9.525, "c": 6.418}, "sites": [["Gd", "4c", 0.0993, 0.25, 0.4611], ["Sc", "4a", 0, 0, 0], ["S", "4c", 0.4549, 0.25, 0.6396], ["S", "8d", 0.1855, 0.5681, 0.6769]], "relaxed_in": "r²SCAN", "starting_structure": "a measured one from the Crystallography Open Database"}, "notes_on_the_results": {"notes": ["U: Sc 4.45 eV. V: Sc–S 0.47 eV at 2.54 Å and 0.55 eV at 2.58 Å, with 0.50 eV at lengths between.", "The f shell of Gd gets no U, so a gap that ends in f states comes out too narrow. With U and V, Gd has 6.97 μB.", "Raising the d levels of one Sc atom drives electrons out of its shell at 0.246 per eV with the potential held, and at 0.123 once the other electrons have responded. U is roughly the difference of those two rates' reciprocals.", "Occupations of the natural d orbitals, out of 1: Sc, 1.12 electrons, 0.21, 0.19, 0.05 × 3 of each spin.", "Band gap: U and V give 2.44 eV, the same U alone gives 2.45 eV, and plain r²SCAN gives 2.09 eV.", "Within 0.3 eV of the k-mesh's band edges, the valence band is 95% S p, and the conduction band almost wholly of other orbitals than Sc d and S p. Here d is counted on the 2+ ions' orbitals, and the other orbitals are all the rest, such as s bands and the other cations' empty shells."]}, "run_times": {"this_calculation": ["r²SCAN+U+V self-consistent Hubbard parameters by finite-difference linear response in the cell and a supercell, with ground states and bands (160 atoms, 1 k-point, spin-polarised): 25 min on 60 vCPUs (AMD EPYC)."]}}